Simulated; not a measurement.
{"material": "amorphous SiO₂/largely crystalline HfO₂ with an oxide layer of 50% Nd and 50% U, at 3.6×10¹⁴ cations/cm²", "family": "thinner and thicker dipole layers between amorphous silica and largely crystalline hafnia", "design": {"dopant": "U", "codopant": "Nd", "share": 50, "cations": 4}, "added_cations_1e14_per_cm2": {"Nd": 1.81, "U": 1.81}, "method": "Learned potentials made this structure. NEP89 quenched the two films, and PET-MAD relaxed them, and then, with every mass set to 25 u, melted the middle of the stack at 5000 K, held it at 3200 K for 4.5 ps, cooled it to 1400 K in 9 ps and then to 100 K, and relaxed it. r²SCAN in our DFT code at 500 eV (PAW, Γ point, dipole correction) then relaxed it for up to 12 steps, towards 0.12 eV/Å. Atoms tagged 0 stayed where the potentials put them, and those tagged 2 moved as one body. The undoped stacks' and crystalline oxides' values were calculated beforehand in our DFT code, with the same PAW files. A threshold shift is the vacuum step of a blank, which is the same stack with a layer of HfO₂, less this stack's. The learned potential is poor for open 4f shells, so it melted La in place of Nd, and only the DFT relaxation tells the two apart. There Nd is trivalent, with its 4f electrons held in the core, so their levels are left out of the gap. The blank's layer has as many cations as this one. What HSE06 adds to the blank is taken from a blank with eight. No cell was tested for whether bonds still join the silica to the hafnia.", "check_against_measurements": "At this dose the method failed its check. With La, Al and Y, mean shifts from the blank were 0.165 V off, where predicting no shift gives 0.166, though the three came out in the measured order. From the stack with no layer, which wasn't the check's zero, they were 0.05 V off. The measured values were interpolated or scaled from other doses, and the other elements and quantities are unchecked at this one. No measured shift was compared for Nd. No measured shift was compared for U.", "limits": "There is no silicon channel, gate metal or fixed charge, and the layer was put at the interface by hand. The potentials have no explicit long-range electrostatics. PET-MAD's energies favour large dipoles more than r²SCAN's do, so it probably exaggerates differences between layers. The slab's free faces can set its gap. The melt's height is fixed by an assumed volume for each oxide, which the added thickness mostly repeats.", "note": "This is one small glass. Its step scatters from glass to glass by 0.6 to 1.2 V, depending on the layer, so only the mean of many is a prediction. A state's shares are as our DFT code divides it among the atoms, and another division would give other shares.", "caution": "Some of these results are doubtful; see the notes after them.", "zero_of_the_shifts": "The blank only adds HfO₂ to HfO₂, which should shift nothing, yet its vacuum step lies 0.21 ± 0.05 V from that of the stack with no layer, for an unknown cause. So the zero of these shifts is unsure by about that much, and those from the blank were mostly more negative than the measured ones.", "threshold_shift_of_all_cells_V": {"mean": -0.228, "standard_error": 0.063, "cells": 125, "mean_from_the_stack_with_no_layer": -0.016}, "r2SCAN": {"vacuum_step_hafnia_less_silica_eV": -1.503, "slab_gap_eV": 2.356, "highest_filled_state_shares": {"O": 0.92, "Si": 0.0, "Hf": 0.03, "U": 0.04, "Nd": 0.0}, "lowest_empty_state_shares": {"O": 0.13, "Si": 0.0, "Hf": 0.01, "U": 0.86, "Nd": 0.0}, "threshold_shift_V": 0.421, "largest_force_left_eV_per_angstrom": 0.379, "dopants": {"Nd": {"effective_coordination_number": 5.28, "oxygen_bond_angstrom": 2.403, "share_of_its_oxygens_on_Si": 0.25, "share_of_its_oxygens_on_Hf": 0.92}, "U": {"effective_coordination_number": 4.83, "oxygen_bond_angstrom": 2.044, "share_of_its_oxygens_on_Si": 0.08, "share_of_its_oxygens_on_Hf": 0.83}}, "Si_O_Si_bridges": 45, "oxygens_on_one_Si": 6, "O_O_bonds": 0}, "structure_from_the_learned_potentials": {"cell_angstrom": [10.5, 10.5, 29.0], "elements": "O O Si Si Si Si O Si O O O Si O O O O O O O O Si Si Si Si O O O O O O O Si O O O O O O Si O Si O O O Si Si Si Si O O Si Si Si O O O Si O O O O O O Si Si Si O O O O O O Hf O O O Hf O Hf O O Hf Hf O Hf O O O O Hf O Hf Hf O O O O O O O O O O O O O O O O Hf O O Hf Hf O Hf O O O O Hf Hf Hf O Hf Hf Hf Hf O O O O O O Hf O O O O Hf Hf O O Hf O O O O U Nd O O O O O Nd U", "tags": "0100001111100111010100100100001000100110110110111110111110110001001100001121112222212221222111221122212121111112122221121212122112112221121121211111111111111", "positions_angstrom": [[1.488, 1.186, 7.261], [3.607, 1.454, 10.176], [5.208, 3.607, 6.606], [2.001, 6.512, 8.826], [0.108, 1.765, 7.956], [2.524, 10.424, 7.036], [10.166, 3.093, 11.582], [8.474, 1.538, 13.456], [3.258, 3.09, 12.061], [3.632, 0.39, 12.574], [7.749, 2.299, 12.211], [10.142, 4.735, 8.256], [2.964, 9.984, 8.554], [9.776, 8.27, 10.316], [4.605, 9.555, 10.539], [7.591, 3.113, 17.671], [0.076, 7.246, 5.462], [8.111, 8.496, 13.653], [6.92, 10.474, 6.474], [5.623, 9.27, 12.962], [5.449, 0.636, 6.808], [6.545, 5.991, 6.747], [4.227, 4.388, 11.916], [3.738, 6.014, 6.47], [5.057, 3.62, 8.222], [6.706, 3.782, 10.174], [7.717, 6.801, 5.991], [5.443, 2.107, 6.129], [2.614, 6.814, 5.638], [1.752, 9.341, 6.104], [1.795, 7.243, 10.29], [5.653, 4.68, 9.285], [9.348, 0.839, 7.447], [1.266, 7.563, 7.83], [7.572, 9.517, 11.281], [9.539, 5.99, 7.435], [3.376, 6.123, 8.055], [1.206, 8.936, 15.525], [9.599, 4.592, 11.169], [9.103, 8.836, 6.577], [4.275, 9.463, 12.128], [0.566, 1.995, 9.454], [10.342, 3.314, 7.476], [7.231, 0.42, 13.726], [7.059, 3.704, 11.756], [9.23, 7.217, 6.391], [2.958, 1.559, 11.662], [7.172, 9.51, 12.83], [4.499, 5.01, 10.402], [9.241, 4.515, 9.584], [0.068, 1.632, 10.93], [4.172, 0.146, 9.433], [4.0, 6.89, 13.478], [8.224, 4.804, 12.028], [10.482, 5.888, 11.514], [9.038, 10.002, 15.944], [0.417, 7.443, 11.216], [7.96, 9.428, 8.671], [1.391, 1.173, 11.726], [9.514, 0.439, 10.521], [6.523, 4.466, 6.18], [3.907, 4.44, 6.042], [3.986, 0.092, 6.288], [8.744, 9.531, 10.156], [1.427, 7.761, 6.214], [8.323, 10.082, 7.245], [3.494, 5.531, 12.749], [5.465, 7.874, 18.836], [5.176, 6.732, 6.28], [1.083, 5.178, 8.866], [6.45, 5.825, 8.398], [5.37, 0.556, 8.427], [7.644, 1.93, 19.429], [0.192, 8.294, 18.174], [7.5, 4.243, 21.716], [9.789, 7.237, 15.267], [7.2, 0.808, 15.831], [2.265, 2.834, 19.774], [7.5, 8.024, 23.095], [0.505, 6.777, 21.513], [4.0, 4.248, 21.725], [5.751, 5.359, 21.999], [3.998, 8.027, 23.1], [9.233, 5.98, 19.816], [5.75, 0.115, 22.007], [0.5, 4.248, 21.725], [9.25, 1.478, 23.488], [9.343, 2.947, 19.516], [2.249, 1.483, 23.495], [4.0, 2.779, 23.119], [5.75, 1.48, 23.485], [0.591, 6.802, 19.449], [5.934, 9.649, 18.182], [2.223, 5.497, 19.873], [2.25, 9.175, 23.532], [2.25, 3.927, 23.538], [1.283, 5.155, 15.506], [6.277, 9.464, 16.202], [9.246, 3.923, 23.537], [0.503, 9.502, 21.715], [3.992, 1.53, 21.532], [3.978, 10.36, 18.055], [2.248, 6.732, 23.478], [3.49, 8.118, 12.505], [7.498, 1.525, 21.53], [0.716, 2.939, 17.672], [0.624, 0.302, 17.927], [5.714, 5.605, 19.874], [3.935, 5.267, 17.873], [10.024, 9.109, 14.228], [5.726, 1.978, 16.243], [3.988, 6.778, 21.514], [9.338, 9.794, 17.924], [0.502, 8.025, 23.1], [5.752, 9.171, 23.527], [2.25, 0.121, 22.013], [7.5, 9.498, 21.709], [7.536, 5.859, 17.503], [0.475, 8.232, 12.638], [3.998, 9.502, 21.715], [2.143, 9.41, 18.315], [0.5, 2.778, 23.119], [3.946, 1.536, 19.362], [9.251, 6.728, 23.467], [0.502, 1.757, 19.388], [9.25, 5.359, 21.999], [2.25, 5.365, 22.004], [3.868, 6.752, 19.275], [5.791, 0.364, 19.864], [5.753, 3.925, 23.538], [8.44, 2.27, 14.898], [2.244, 0.323, 19.892], [5.748, 6.731, 23.465], [0.502, 1.53, 21.532], [7.5, 2.776, 23.116], [3.167, 7.051, 14.842], [9.259, 0.376, 19.801], [9.249, 9.168, 23.525], [0.719, 5.608, 17.862], [7.351, 6.692, 19.279], [9.252, 0.115, 22.008], [2.275, 8.105, 19.85], [7.498, 6.771, 21.511], [2.252, 4.109, 18.237], [5.68, 3.974, 12.544], [7.848, 8.552, 18.595], [5.688, 2.812, 19.261], [5.826, 4.779, 15.803], [1.358, 6.986, 15.81], [9.454, 4.237, 17.052], [2.835, 7.656, 17.51], [9.706, 0.506, 13.272], [7.567, 0.566, 17.873], [5.561, 6.814, 13.827], [3.672, 2.721, 17.68], [7.004, 7.16, 15.41], [5.613, 3.81, 17.368]]}, "structure_after_r2SCAN": {"cell_angstrom": [10.5, 10.5, 29.0], "elements": "O O Si Si Si Si O Si O O O Si O O O O O O O O Si Si Si Si O O O O O O O Si O O O O O O Si O Si O O O Si Si Si Si O O Si Si Si O O O Si O O O O O O Si Si Si O O O O O O Hf O O O Hf O Hf O O Hf Hf O Hf O O O O Hf O Hf Hf O O O O O O O O O O O O O O O O Hf O O Hf Hf O Hf O O O O Hf Hf Hf O Hf Hf Hf Hf O O O O O O Hf O O O O Hf Hf O O Hf O O O O U Nd O O O O O Nd U", "tags": "0100001111100111010100100100001000100110110110111110111110110001001100001121112222212221222111221122212121111112122221121212122112112221121121211111111111111", "positions_angstrom": [[1.488, 1.186, 7.261], [3.632, 1.455, 10.196], [5.208, 3.607, 6.606], [2.001, 6.512, 8.826], [0.108, 1.765, 7.956], [2.524, 10.424, 7.036], [10.164, 3.036, 11.585], [8.216, 1.397, 13.458], [3.276, 3.095, 12.07], [3.727, 0.408, 12.599], [7.675, 2.211, 12.16], [10.142, 4.735, 8.256], [2.964, 9.984, 8.554], [9.728, 8.204, 10.288], [4.487, 9.51, 10.534], [6.835, 2.477, 17.178], [0.076, 7.246, 5.462], [7.959, 8.332, 13.507], [6.92, 10.474, 6.474], [5.546, 8.924, 12.783], [5.449, 0.636, 6.808], [6.545, 5.991, 6.747], [4.234, 4.398, 11.905], [3.738, 6.014, 6.47], [5.057, 3.62, 8.222], [6.707, 3.761, 10.152], [7.717, 6.801, 5.991], [5.443, 2.107, 6.129], [2.614, 6.814, 5.638], [1.752, 9.341, 6.104], [1.754, 7.237, 10.3], [5.653, 4.68, 9.285], [9.348, 0.839, 7.447], [1.266, 7.563, 7.83], [7.527, 9.539, 11.202], [9.539, 5.99, 7.435], [3.376, 6.123, 8.055], [0.656, 8.662, 15.683], [9.605, 4.534, 11.17], [9.103, 8.836, 6.577], [4.165, 9.405, 12.123], [0.567, 1.963, 9.457], [10.342, 3.314, 7.476], [6.959, 0.286, 13.601], [7.046, 3.654, 11.728], [9.23, 7.217, 6.391], [2.998, 1.555, 11.69], [7.045, 9.378, 12.706], [4.502, 5.0, 10.39], [9.248, 4.494, 9.587], [0.105, 1.59, 10.936], [4.172, 0.146, 9.433], [3.646, 6.896, 13.56], [8.23, 4.718, 12.036], [10.48, 5.835, 11.529], [8.356, 9.609, 15.806], [0.36, 7.401, 11.211], [7.96, 9.428, 8.671], [1.428, 1.149, 11.752], [9.571, 0.366, 10.577], [6.523, 4.466, 6.18], [3.907, 4.44, 6.042], [3.986, 0.092, 6.288], [8.75, 9.506, 10.141], [1.427, 7.761, 6.214], [8.323, 10.082, 7.245], [3.493, 5.582, 12.641], [4.7, 7.559, 18.664], [5.176, 6.732, 6.28], [1.083, 5.178, 8.866], [6.45, 5.825, 8.398], [5.37, 0.556, 8.427], [6.8, 1.577, 19.19], [-0.61, 7.974, 18.025], [6.679, 3.9, 21.458], [9.376, 6.84, 15.121], [6.57, 0.739, 15.749], [1.456, 2.507, 19.439], [6.68, 7.681, 22.836], [-0.316, 6.434, 21.255], [3.179, 3.906, 21.467], [4.93, 5.016, 21.741], [3.177, 7.684, 22.842], [8.41, 5.647, 19.572], [4.93, -0.228, 21.749], [-0.321, 3.905, 21.467], [8.429, 1.135, 23.229], [8.466, 2.605, 19.253], [1.428, 1.14, 23.237], [3.179, 2.436, 22.86], [4.929, 1.137, 23.227], [-0.206, 6.453, 19.222], [5.089, 9.325, 17.894], [1.403, 5.139, 19.572], [1.429, 8.832, 23.273], [1.429, 3.584, 23.28], [1.11, 4.613, 15.674], [5.588, 9.354, 15.957], [8.426, 3.58, 23.278], [-0.318, 9.159, 21.457], [3.172, 1.186, 21.274], [3.158, 10.029, 17.754], [1.428, 6.389, 23.22], [3.239, 8.197, 12.628], [6.678, 1.182, 21.272], [-0.156, 2.615, 17.423], [-0.193, -0.001, 17.706], [4.923, 5.256, 19.636], [3.205, 4.884, 17.669], [9.781, 9.006, 14.201], [4.869, 1.626, 15.767], [3.167, 6.435, 21.256], [8.558, 9.449, 17.786], [-0.319, 7.682, 22.842], [4.931, 8.828, 23.268], [1.429, -0.222, 21.754], [6.679, 9.155, 21.45], [6.706, 5.368, 17.202], [0.297, 8.186, 12.646], [3.178, 9.159, 21.457], [1.324, 9.083, 17.999], [-0.321, 2.435, 22.861], [3.101, 1.203, 19.083], [8.43, 6.385, 23.209], [-0.305, 1.458, 19.141], [8.429, 5.016, 21.741], [1.429, 5.022, 21.746], [3.11, 6.382, 19.069], [4.945, 0.033, 19.594], [4.932, 3.582, 23.279], [8.023, 2.172, 14.866], [1.438, -0.02, 19.615], [4.927, 6.388, 23.207], [-0.319, 1.187, 21.274], [6.679, 2.433, 22.857], [2.392, 6.796, 14.573], [8.449, 0.03, 19.598], [8.428, 8.825, 23.267], [-0.171, 5.319, 17.574], [6.538, 6.29, 18.979], [8.431, -0.228, 21.75], [1.494, 7.766, 19.557], [6.678, 6.428, 21.253], [1.429, 3.793, 17.835], [5.69, 3.991, 12.534], [7.049, 8.042, 18.021], [4.895, 2.478, 18.881], [4.736, 4.262, 15.397], [0.812, 6.531, 15.769], [8.595, 3.829, 16.727], [2.125, 7.221, 17.316], [9.498, 0.408, 13.404], [6.763, 0.134, 17.742], [5.024, 6.879, 14.344], [2.844, 2.344, 17.358], [6.831, 7.38, 15.458], [4.741, 3.4, 16.961]]}, "notes_on_the_results": {"known_limit": "Where our DFT code holds a lanthanide's 4f shell in the core, it uses pslibrary's PAW files with an added f projector. That projector was set by agreement with VASP, so a repeat in VASP isn't wholly independent. "}, "run_times": ["melt and quench of 2 cells with the learned potential PET-MAD, 64 runs (157 atoms): 1,991 to 5,179 s each on 4 vCPUs (AMD EPYC, Intel Xeon).", "r²SCAN relaxation in our DFT code, 126 runs (157 atoms): 367 to 2,082 s each on 16 vCPUs (AMD EPYC, Intel Xeon).", "HSE06 single point in our DFT code, 4 runs (157 atoms): 545 to 947 s each on 16 vCPUs (AMD EPYC)."]}